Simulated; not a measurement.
{"formula": "CdBeSe2", "space_group": "Pna2_1", "property": "effective masses", "method": {"name": "r²SCAN without spin–orbit coupling or phonons, as the bare bands' conductivity masses, averaged over each edge's carriers at 300 K", "program": "The DFT code and BoltzTraP2 26.3.1", "known_error": "In our tests against HSE06 with spin–orbit coupling, r²SCAN's mean masses were 8% off for the electrons of 12 semiconductors and 13% off for the holes of nine, which were mostly too light."}, "notes": ["A carrier's mass is the harmonic mean over directions.", "The distance to the next band is the least at one k-point, among the states within 0.1 eV of the edge.", "The remaining notes are on the crystal's structure and ground state.", "The gap in r²SCAN is typically 20 to 30% too narrow, by our tests."], "structure": {"cell": {"a": 6.785, "b": 8.032, "c": 6.525}, "sites": [["Cd", "4a", 0.0887, 0.1227, 0], ["Be", "4a", 0.0719, 0.6258, 0.0014], ["Se", "4a", 0.0534, 0.5982, 0.6575], ["Se", "4a", 0.109, 0.1518, 0.5961]], "relaxed_in": "r²SCAN", "starting_structure": "a calculated one from the Alexandria database"}, "values": {"electron_mass_mₑ": 0.2, "electron_masses_by_direction_mₑ": {"along c": 0.18, "along b": 0.19, "along a": 0.24}, "electron_density_of_states_mass_mₑ": 0.2, "effective_density_of_conduction_states_at_300_K_per_cm3": 2.2e+18, "conduction_bottom_at": "Γ", "distance_to_the_next_conduction_band_eV": 0.66, "hole_mass_mₑ": 0.88, "hole_masses_by_direction_mₑ": {"along a": 0.58, "along b": 0.98, "along c": 1.5}, "hole_density_of_states_mass_mₑ": 1.1, "effective_density_of_valence_states_at_300_K_per_cm3": 2.9e+19, "valence_top_at": "Γ", "distance_to_the_next_valence_band_eV": 0.0}, "ground_state": {"method": "r²SCAN", "program": "dft", "energy_above_hull_meV_per_atom": 26, "magnetic_order": "none"}, "run_times": {"this_property": ["r²SCAN single point with band energies, 6 runs (16 atoms, 36 k-points): from 17 s (bands at 36 k-points) to 54 s (bands at 131 k-points) on 16 vCPUs (AMD EPYC), summing to 3.9 min.", "BoltzTraP2, band interpolation and Boltzmann transport (16 atoms, 4 bands, 446 irreducible k-points): 9 s on 4 vCPUs (AMD EPYC).", "Together these used 64 vCPU-minutes."]}}